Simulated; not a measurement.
{"formula": "Cu4Zn5", "space_group": "I4/mmm", "property": "Bader charges", "method": {"name": "r²SCAN, with Bader's analysis of the density", "program": "our DFT code", "known_error": "In our tests on over 100 crystals, our DFT code's and VASP's mean charges of an element differed by 0.01 e in the median, and by about 0.3 e at most, in perchlorates, where our DFT code's match a calculation with all the electrons."}, "notes": ["Sites are numbered by element in the order of the structure's list, and are given only where an element's atoms differ by 0.05 e or more.", "A Bader charge is not an oxidation state: in a salt it's usually smaller, and in an alloy it also counts how the atoms share the space.", "Our own script averages the atoms' charges, and gives any maximum of the density on a bond between two like atoms of a non-metal or metalloid to those atoms.", "Electrons between the atoms, as in an electride, count as an atom's unless the density has a maximum there."], "structure": {"cell": {"a": 7.727, "c": 3.808}, "sites": [["Cu", "8i", 0.3356, 0, 0], ["Zn", "2a", 0, 0, 0], ["Zn", "8h", 0.3305, 0.3305, 0]], "relaxed_in": "r²SCAN", "starting_structure": "a calculated one from the Alexandria database"}, "values": {"mean_charges_e": {"Cu": -0.12, "Zn": 0.09}, "charges_of_unlike_sites_e": {"Zn1": 0.05, "Zn2": 0.1}, "mean_basin_volumes_Å3": {"Cu": 12.6, "Zn": 12.7}}, "ground_state": {"method": "r²SCAN", "program": "our DFT code", "energy_above_hull_meV_per_atom": 48, "magnetic_order": "none"}, "notes_on_the_results": {"notes": ["The remaining notes are on the crystal's structure and ground state.", "Another structure of this formula, one from Alexandria in space group I4/mmm too but with its atoms arranged differently, lies 12 meV per atom below the crystal."]}, "run_times": {"this_property": ["Our DFT code, r²SCAN single point with Bader charges (9 atoms, 1,029 k-points): 54 s on 4 vCPUs (Intel Xeon)."]}}